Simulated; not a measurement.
{"formula": "SrAgAsO4", "space_group": "Imma", "property": "effective masses", "method": {"name": "r²SCAN without spin–orbit coupling or phonons, as the bare bands' conductivity masses, averaged over each edge's carriers at 300 K", "program": "The DFT code and BoltzTraP2 26.3.1", "known_error": "In our tests against HSE06 with spin–orbit coupling, r²SCAN's mean masses were 8% off for the electrons of 12 semiconductors and 13% off for the holes of nine, which were mostly too light."}, "notes": ["A carrier's mass is the harmonic mean over directions.", "The distance to the next band is the least at one k-point, among the states within 0.1 eV of the edge.", "The remaining notes are on the crystal's structure and ground state.", "r²SCAN puts Cu's and Ag's filled d levels too high, so such a compound's gap is typically 0.8 to 1.5 eV too narrow, and can close."], "structure": {"cell": {"a": 5.99, "b": 7.963, "c": 8.623}, "sites": [["Ag", "4c", 0.25, 0.25, 0.25], ["Sr", "4a", 0, 0, 0], ["As", "4e", 0, 0.25, 0.6116], ["O", "8h", 0, 0.0706, 0.7119], ["O", "8i", 0.2351, 0.25, 0.494]], "relaxed_in": "r²SCAN", "starting_structure": "a calculated one from the Alexandria database"}, "values": {"electron_mass_mₑ": 0.57, "electron_masses_by_direction_mₑ": {"along c": 0.4, "along a": 0.7, "along b": 0.75}, "electron_density_of_states_mass_mₑ": 0.59, "effective_density_of_conduction_states_at_300_K_per_cm3": 1.1e+19, "conduction_bottom_at": "Γ", "distance_to_the_next_conduction_band_eV": 1.64, "hole_mass_mₑ": 1.3, "hole_masses_by_direction_mₑ": {"along a": 0.68, "along c": 1.9, "along b": 2.8}, "hole_density_of_states_mass_mₑ": 1.4, "effective_density_of_valence_states_at_300_K_per_cm3": 4.4e+19, "valence_top_at": "Γ", "distance_to_the_next_valence_band_eV": 0.52}, "ground_state": {"method": "r²SCAN", "program": "dft", "energy_above_hull_meV_per_atom": 90, "magnetic_order": "none"}, "run_times": {"this_property": ["r²SCAN single point with band energies, 2 runs (14 atoms, 45 k-points): 12 s (bands at 31 k-points) and 15 s (bands at 54 k-points) on 4 vCPUs (AMD EPYC).", "r²SCAN single point with band energies, 4 runs (14 atoms, 45 k-points): from 11 s (bands at 157 k-points) to 16 s (bands at 320 k-points) on 16 vCPUs (AMD EPYC), summing to 58 s.", "BoltzTraP2, band interpolation and Boltzmann transport (14 atoms, 2 bands, 417 irreducible k-points): 19 s on 4 vCPUs (AMD EPYC).", "Together these used 19 vCPU-minutes."]}}